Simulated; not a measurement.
{"series": "Metals through graphene with no defect, at 6% biaxial tension", "what_changes": "the metal", "about": "These values are gathered from the members' own records, and the series may have further members that aren't given here. A pair of members is compared in the methods that have both. The methods disagree on it if two put it in opposite orders, each by more than any stated margin, and it's otherwise too close to tell if one is within that margin. Signs are counted likewise. A percentage is null where the mean size is within the margin. Agreement between methods doesn't show that they're right.", "quantities": [{"quantity": "the barrier for one neutral atom to pass through, from where it lands on the upper face (0 where it falls into the opening; a low one can hide a deep trap, as it leaves out the energy to get away), in eV", "methods_and_checks": ["Plane-wave PAW DFT in our DFT code, on a neutral, free-standing sheet. r²SCAN+rVV10 (in TaS₂ and NbS₂, rev-vdW-DF2) relaxed the minima and paths, which the learned potential PET-MAD-S 1.6 proposed, and the other functionals are single points at its structures. The barriers are unchecked, as we found no measured one for a metal's passage through a known opening. Against related measurements, mostly on supported sheets or bulk crystals, r²SCAN+rVV10 missed two of our marks. Taking a top under the free atom's energy plus 0.3 eV as passable, it gave 4 of 5 reported outcomes (3 of them inferred with DFT's help), but not the only one that was blocked, Au at bilayer silica. For K on graphene it gave a binding 46% (0.46 eV) stronger, and a height just over 7% lower, than those on graphite, against marks of 25% and 7%. It met our marks on 6 bond lengths in graphene's holes (1.2% off on average; 4 are EXAFS fits of N-doped carbon powders) and on adatoms' sites and magnetism (5 of 6 right, but not Co's site). The search can miss a lower path or minimum. A second one, with other random starts and twice the effort, moved 5 of 58 random cases' barriers by over 0.1 eV: one down by 0.4 eV (53%), and four up by 8 to 14%. Another learned potential led DFT to a barrier over 0.1 eV lower in 2 of 27 (by 4 to 5%), and to such a deeper minimum in 1 of 28 (by 7% of its binding). Cells about twice as large moved 10 barriers by 0.05 eV on average (1.5% of their mean, but 45% of the smallest), and their binding energies by up to 7%, though the cases that depend most on the k-mesh weren't among them. In 4 cases VASP, on the same structures, differed by up to 0.02 eV in the barrier (at most 8%) and up to 0.13 eV in the binding energy (29% of that one)."], "members": [{"member": "Li", "r²SCAN+rVV10": 5.07, "HSE06+rVV10": 5.06, "rev-vdW-DF2": 5.04, "RPBE": 5.16}, {"member": "Na", "r²SCAN+rVV10": 10.86, "HSE06+rVV10": 11.03, "rev-vdW-DF2": 10.82, "RPBE": 10.99}, {"member": "Al", "r²SCAN+rVV10": 5.49, "HSE06+rVV10": 5.63, "rev-vdW-DF2": 6.15, "RPBE": 6.39}, {"member": "Ti", "note": "In r²SCAN+rVV10 the cell's moment is 2 μB at the upper landing and 0 at the top, so the barrier assumes that the spin changes freely on the way.", "r²SCAN+rVV10": 3.75, "HSE06+rVV10": 3.46, "rev-vdW-DF2": 3.94, "RPBE": 4.55}, {"member": "Cr", "note": "In r²SCAN+rVV10 the cell's moment is 5 μB at the upper landing and 2 at the top, so the barrier assumes that the spin changes freely on the way.", "r²SCAN+rVV10": 3.17, "HSE06+rVV10": 3.47, "rev-vdW-DF2": 2.93, "RPBE": 3.6}, {"member": "Mn", "note": "In r²SCAN+rVV10 the cell's moment is 5 μB at the upper landing and 3 at the top, so the barrier assumes that the spin changes freely on the way.", "r²SCAN+rVV10": 3.03, "HSE06+rVV10": 3.45, "rev-vdW-DF2": 2.49, "RPBE": 3.04}, {"member": "Co", "r²SCAN+rVV10": 2.41, "HSE06+rVV10": 2.76, "rev-vdW-DF2": 2.56, "RPBE": 3.0}, {"member": "Ni", "r²SCAN+rVV10": 2.86, "HSE06+rVV10": 3.05, "rev-vdW-DF2": 3.13, "RPBE": 3.45}, {"member": "Cu", "r²SCAN+rVV10": 4.32, "HSE06+rVV10": 4.69, "rev-vdW-DF2": 4.74, "RPBE": 5.17}, {"member": "Mo", "note": "In r²SCAN+rVV10 the cell's moment is 0 μB at the upper landing and 2 at the top, so the barrier assumes that the spin changes freely on the way.", "r²SCAN+rVV10": 3.33, "HSE06+rVV10": 3.39, "rev-vdW-DF2": 3.73, "RPBE": 4.25}, {"member": "Ru", "r²SCAN+rVV10": 3.36, "HSE06+rVV10": 3.39, "rev-vdW-DF2": 3.57, "RPBE": 4.28}, {"member": "Rh", "r²SCAN+rVV10": 3.76, "HSE06+rVV10": 3.92, "rev-vdW-DF2": 3.95, "RPBE": 4.47}, {"member": "Pd", "r²SCAN+rVV10": 5.53, "HSE06+rVV10": 5.7, "rev-vdW-DF2": 5.66, "RPBE": 6.21}, {"member": "Ag", "r²SCAN+rVV10": 8.26, "HSE06+rVV10": 8.49, "rev-vdW-DF2": 8.42, "RPBE": 9.08}, {"member": "In", "r²SCAN+rVV10": 8.93, "HSE06+rVV10": 8.98, "rev-vdW-DF2": 9.19, "RPBE": 9.41}, {"member": "W", "note": "In r²SCAN+rVV10 the cell's moment is 0 μB at the upper landing and 2 at the top, so the barrier assumes that the spin changes freely on the way.", "r²SCAN+rVV10": 1.83, "HSE06+rVV10": 1.7, "rev-vdW-DF2": 2.22, "RPBE": 2.43}, {"member": "Ir", "r²SCAN+rVV10": 2.45, "HSE06+rVV10": 2.49, "rev-vdW-DF2": 2.5, "RPBE": 2.77}, {"member": "Pt", "r²SCAN+rVV10": 4.65, "HSE06+rVV10": 4.67, "rev-vdW-DF2": 4.75, "RPBE": 5.12}, {"member": "Au", "r²SCAN+rVV10": 7.7, "HSE06+rVV10": 7.65, "rev-vdW-DF2": 7.92, "RPBE": 8.51}], "agreement": {"margin": 0.1, "all methods": {"on_each_member's_sign": {"agree": 19, "disagree": 0}, "on_each_pair's_order": {"agree": 151, "too_close_to_tell": 18}}, "HSE06+rVV10 against r²SCAN+rVV10": {"on_each_member's_sign": {"agree": 19, "disagree": 0}, "on_each_pair's_order": {"agree": 157, "disagree": 0, "too_close_to_tell": 14}, "mean_difference": 0.117, "mean_absolute_difference_as_percent_of_the_mean_size": 3.5, "mean_absolute_difference_in_changes_between_members_as_percent_of_their_mean_size": 7.5}, "rev-vdW-DF2 against r²SCAN+rVV10": {"on_each_member's_sign": {"agree": 19, "disagree": 0}, "on_each_pair's_order": {"agree": 162, "too_close_to_tell": 7}, "mean_difference": 0.155, "mean_absolute_difference_as_percent_of_the_mean_size": 5.1, "mean_absolute_difference_in_changes_between_members_as_percent_of_their_mean_size": 10.2}, "RPBE against r²SCAN+rVV10": {"on_each_member's_sign": {"agree": 19, "disagree": 0}, "on_each_pair's_order": {"agree": 162, "disagree": 1, "too_close_to_tell": 8}, "mean_difference": 0.585, "mean_absolute_difference_as_percent_of_the_mean_size": 12.3, "mean_absolute_difference_in_changes_between_members_as_percent_of_their_mean_size": 12.0}}}, {"quantity": "the atom's binding energy in the deepest minimum that was found at the opening with the sheet's atoms in their places, from the free atom (positive where it binds), in eV", "methods_and_checks": ["Plane-wave PAW DFT in our DFT code, on a neutral, free-standing sheet. r²SCAN+rVV10 (in TaS₂ and NbS₂, rev-vdW-DF2) relaxed the minima and paths, which the learned potential PET-MAD-S 1.6 proposed, and the other functionals are single points at its structures. The barriers are unchecked, as we found no measured one for a metal's passage through a known opening. Against related measurements, mostly on supported sheets or bulk crystals, r²SCAN+rVV10 missed two of our marks. Taking a top under the free atom's energy plus 0.3 eV as passable, it gave 4 of 5 reported outcomes (3 of them inferred with DFT's help), but not the only one that was blocked, Au at bilayer silica. For K on graphene it gave a binding 46% (0.46 eV) stronger, and a height just over 7% lower, than those on graphite, against marks of 25% and 7%. It met our marks on 6 bond lengths in graphene's holes (1.2% off on average; 4 are EXAFS fits of N-doped carbon powders) and on adatoms' sites and magnetism (5 of 6 right, but not Co's site). The search can miss a lower path or minimum. A second one, with other random starts and twice the effort, moved 5 of 58 random cases' barriers by over 0.1 eV: one down by 0.4 eV (53%), and four up by 8 to 14%. Another learned potential led DFT to a barrier over 0.1 eV lower in 2 of 27 (by 4 to 5%), and to such a deeper minimum in 1 of 28 (by 7% of its binding). Cells about twice as large moved 10 barriers by 0.05 eV on average (1.5% of their mean, but 45% of the smallest), and their binding energies by up to 7%, though the cases that depend most on the k-mesh weren't among them. In 4 cases VASP, on the same structures, differed by up to 0.02 eV in the barrier (at most 8%) and up to 0.13 eV in the binding energy (29% of that one)."], "members": [{"member": "Li", "r²SCAN+rVV10": 1.93, "HSE06+rVV10": 1.86, "rev-vdW-DF2": 1.83, "RPBE": 1.57}, {"member": "Na", "r²SCAN+rVV10": 1.5, "HSE06+rVV10": 1.36, "rev-vdW-DF2": 1.26, "RPBE": 1.0}, {"member": "Al", "r²SCAN+rVV10": 1.54, "HSE06+rVV10": 1.61, "rev-vdW-DF2": 1.59, "RPBE": 1.13}, {"member": "Ti", "r²SCAN+rVV10": 2.25, "HSE06+rVV10": 2.15, "rev-vdW-DF2": 2.46, "RPBE": 1.88}, {"member": "Cr", "r²SCAN+rVV10": 0.8, "HSE06+rVV10": 0.72, "rev-vdW-DF2": 0.83, "RPBE": 0.31}, {"member": "Mn", "r²SCAN+rVV10": 0.89, "HSE06+rVV10": 0.54, "rev-vdW-DF2": 0.59, "RPBE": 0.2}, {"member": "Co", "r²SCAN+rVV10": 1.42, "HSE06+rVV10": 0.72, "rev-vdW-DF2": 1.77, "RPBE": 1.05}, {"member": "Ni", "r²SCAN+rVV10": 1.9, "HSE06+rVV10": 1.23, "rev-vdW-DF2": 2.15, "RPBE": 1.43}, {"member": "Cu", "r²SCAN+rVV10": 0.88, "HSE06+rVV10": 0.49, "rev-vdW-DF2": 0.63, "RPBE": 0.15}, {"member": "Mo", "r²SCAN+rVV10": 0.64, "HSE06+rVV10": 0.93, "rev-vdW-DF2": 1.44, "RPBE": 0.5}, {"member": "Ru", "r²SCAN+rVV10": 2.22, "HSE06+rVV10": 2.13, "rev-vdW-DF2": 2.55, "RPBE": 1.68}, {"member": "Rh", "r²SCAN+rVV10": 2.04, "HSE06+rVV10": 1.89, "rev-vdW-DF2": 2.38, "RPBE": 1.53}, {"member": "Pd", "r²SCAN+rVV10": 1.94, "HSE06+rVV10": 1.59, "rev-vdW-DF2": 1.69, "RPBE": 1.03}, {"member": "Ag", "r²SCAN+rVV10": 0.36, "HSE06+rVV10": 0.22, "rev-vdW-DF2": 0.23, "RPBE": -0.24}, {"member": "In", "r²SCAN+rVV10": 1.46, "HSE06+rVV10": 1.46, "rev-vdW-DF2": 1.44, "RPBE": 0.89}, {"member": "W", "r²SCAN+rVV10": 1.21, "HSE06+rVV10": 1.27, "rev-vdW-DF2": 1.63, "RPBE": 0.39}, {"member": "Ir", "r²SCAN+rVV10": 1.78, "HSE06+rVV10": 1.77, "rev-vdW-DF2": 2.04, "RPBE": 1.16}, {"member": "Pt", "r²SCAN+rVV10": 2.28, "HSE06+rVV10": 2.13, "rev-vdW-DF2": 2.32, "RPBE": 1.52}, {"member": "Au", "r²SCAN+rVV10": 0.66, "HSE06+rVV10": 0.44, "rev-vdW-DF2": 0.51, "RPBE": -0.1}], "agreement": {"margin": 0.1, "all methods": {"on_each_member's_sign": {"agree": 17, "disagree": 1, "too_close_to_tell": 1}, "on_each_pair's_order": {"agree": 120, "disagree": 21, "too_close_to_tell": 30}}, "HSE06+rVV10 against r²SCAN+rVV10": {"on_each_member's_sign": {"agree": 19, "disagree": 0}, "on_each_pair's_order": {"agree": 137, "disagree": 10, "too_close_to_tell": 24}, "mean_difference": -0.168, "mean_absolute_difference_as_percent_of_the_mean_size": 14.5, "mean_absolute_difference_in_changes_between_members_as_percent_of_their_mean_size": 37.4}, "rev-vdW-DF2 against r²SCAN+rVV10": {"on_each_member's_sign": {"agree": 19, "disagree": 0}, "on_each_pair's_order": {"agree": 137, "disagree": 9, "too_close_to_tell": 25}, "mean_difference": 0.0863, "mean_absolute_difference_as_percent_of_the_mean_size": 16.3, "mean_absolute_difference_in_changes_between_members_as_percent_of_their_mean_size": 46.7}, "RPBE against r²SCAN+rVV10": {"on_each_member's_sign": {"agree": 17, "disagree": 1, "too_close_to_tell": 1}, "on_each_pair's_order": {"agree": 139, "too_close_to_tell": 27}, "mean_difference": -0.559, "mean_absolute_difference_as_percent_of_the_mean_size": 38.3, "mean_absolute_difference_in_changes_between_members_as_percent_of_their_mean_size": 30.9}}}]}